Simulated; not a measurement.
{"formula": "Cs2NpTe3", "space_group": "Cmcm", "property": "electric field gradients and quadrupole couplings", "method": {"name": "r²SCAN+rVV10", "program": "dft", "known_error": "In our tests on 74 crystals, none a known magnet or with a U, 83 quadrupole couplings lay typically 10% from the measured ones, but small ones can be far off, and in four salts with nearly degenerate d orbitals Fe's Mössbauer splittings were mostly 1.6 to 3 times too large."}, "notes": ["The gradients are for atoms at rest. Vzz is the tensor's principal value of largest size. A coupling is the size of eQVzz/h, for the isotope's tabulated quadrupole moment Q (Stone, IAEA, INDC(NDS)-0833, 2021). A site's number counts its element's sites in the structure's order.", "Spin–orbit coupling is left out, which can move the gradients at and beside Np and Te. In our tests it moved some heavy elements' by next to nothing, and Bi's in Bi₂Se₃ by over half.", "The remaining notes are on the crystal's structure and ground state.", "A partly filled 5f shell has several states in r²SCAN, and a calculation can end in one that is up to 0.1 eV per atom above the lowest, with another gap and another ranking of the magnetic orders.", "The ground state's moments on neptunium are the spins alone, without the orbital moments that spin–orbit coupling brings. The real moments on neptunium, and their order, may be quite different, or they may vanish.", "The ground state's band edges weren't searched for again with spin–orbit coupling, so its gap with that may be too wide. The ground state's two gaps alone don't show whether spin–orbit coupling has inverted the bands.", "r²SCAN+rVV10 can choose the wrong magnetic order, or give one to a crystal that really has none."], "caution": "The crystal's structure or ground state is in some doubt; see the notes after the results.", "structure": {"cell": {"a": 14.541, "b": 10.955, "c": 7.052}, "sites": [["Cs", "8g", 0.1431, 0.1642, 0.25], ["Np", "4c", 0, 0.6009, 0.25], ["Te", "4c", 0, 0.8663, 0.25], ["Te", "8e", 0.3444, 0, 0]], "relaxed_in": "r²SCAN+rVV10", "starting_structure": "a calculated one, made by putting other elements into a structure from the Materials Project or the Crystallography Open Database and relaxing it with the learned potential PET-OMat"}, "values": {"sites": {"Cs": {"Vzz_1e21_V_per_m2": 4.6, "asymmetry": 0.01, "isotope": "133Cs", "quadrupole_coupling_size_MHz": 0.382, "highest_NQR_line_MHz": 0.082}, "Np": {"Vzz_1e21_V_per_m2": null}, "Te1": {"Vzz_1e21_V_per_m2": -11.3, "asymmetry": 0.14}, "Te2": {"Vzz_1e21_V_per_m2": 36.5, "asymmetry": 0.1}}}, "ground_state": {"method": "r²SCAN+rVV10", "program": "dft", "energy_above_hull_meV_per_atom": 129, "magnetic_order": "antiferromagnetic"}, "notes_on_the_results": {"notes": ["In 10²¹ V/m², Vzz comes out as +12.1 (asymmetry 0.68) at Np. That isn't given as a value, since the f shell may be partly filled, and this calculation can't be relied on for which of its orbitals are filled.", "Among the atoms of Cs, Vzz lies along 2 different directions.", "The gradients are those of the magnetic state, whose order, uneven filling of the orbitals or slight distortion can give a site a gradient or an asymmetry that the structure's symmetry forbids. Where it makes a site's atoms differ, the largest is given. Vzz runs from +4.42 to +4.60 at Cs. An NQR line leaves out the hyperfine field of that order, which would split it.", "The remaining notes are on the crystal's structure and ground state.", "The crystal's relaxation moved far from the starting structure.", "The crystal's relaxation began in space group Cmc2_1 with 12 atoms in the primitive cell, and ended within 0.03 Å of the higher symmetry of space group Cmcm.", "Another structure of this formula, one from Alexandria in space group C2/m, lies 53 meV per atom below the crystal.", "In its magnetic order, a distortion strains the crystal by up to 0.6% and shifts atoms by up to 0.04 Å, which is averaged out in the structure that is given.", "In r²SCAN+rVV10, a gap as narrow as this crystal's is often half the real one, or less."]}, "run_times": {"this_property": ["r²SCAN+rVV10 single point with electric field gradients (24 atoms, 36 k-points, spin-polarised): 4.0 min on 16 vCPUs (Intel Xeon)."]}}